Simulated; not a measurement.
{"formula": "Mn", "space_group": "I-43m", "property": "relaxed structure and formation energy", "method": {"name": "r²SCAN", "program": "dft", "known_error": "On elements in our tests, it missed measured volumes by 1.5% on average."}, "notes": ["A learned potential took the relaxation's first steps, and DFT finished it. No distortion of lower symmetry was looked for, except any that an order of spins or orbitals brings, so the crystal may be unstable against one.", "The hull is built from a list of measured and predicted phases of these elements, in the same method. Most of those were relaxed by a learned potential and then loosely by DFT, which in a few left the potential's cell as it was.", "In our tests the cohesive energies of 22 transition metals missed by 0.4 eV per atom on average, and a compound carries its elements' errors in proportion.", "The states at the Fermi level are averaged over about 0.1 eV.", "A label such as Mn1 counts that element's sites, in the structure's order.", "A real form can lie above another if it is made at high pressure or temperature. DFT can also misrank two forms, as r²SCAN puts rutile above anatase, and hcp Co above bcc.", "r²SCAN can give a metal moments that are too large, or that the real one lacks, and can choose the wrong order.", "r²SCAN's large moments on Mn made several metals' volumes over 5% too large in our tests."], "caution": "Some of these results are doubtful; see the notes after them.", "structure": {"cell": {"a": 9.396}, "sites": [["Mn", "2a", 0, 0, 0], ["Mn", "8c", 0.1697, 0.1697, 0.1697], ["Mn", "24g", 0.0966, 0.0966, 0.7103], ["Mn", "24g", 0.1417, 0.1417, 0.4574]], "relaxed_in": "r²SCAN", "before_relaxation": {"source": "a measured one from the Crystallography Open Database", "space_group": "I-43m", "cell": {"a": 8.913}, "sites": [["Mn", "2a", 0, 0, 0], ["Mn", "8c", 0.184, 0.184, 0.184], ["Mn", "24g", 0.089, 0.089, 0.718], ["Mn", "24g", 0.144, 0.144, 0.466]]}}, "values": {"formation_energy_eV_per_atom": 0.119, "energy_above_hull_meV_per_atom": 119, "cohesive_energy_eV_per_atom": 3.11, "band_gap_eV": 0.0, "states_at_fermi_level_per_eV_per_atom": 0.92, "unenhanced_sommerfeld_coefficient_mJ_per_K2_per_mol_of_atoms": 2.17, "density_g_per_cm3": 6.38, "volume_Å3_per_atom": 14.3, "magnetic_order": "ferrimagnetic", "kind_of_order_is_decided_in_this_method": true, "net_moment_μB_per_formula_unit": 0.37, "dimensions_of_bonding": 3, "is_polar": false, "nearest_neighbours_Å": {"Mn–Mn": 2.45}, "neighbours": {"Mn1": "16 Mn (4 at 2.76 and 12 at 3.01 Å)", "Mn2": "16 Mn at 2.73 to 3.20 Å", "Mn3": "12 Mn at 2.45 to 3.13 Å [distorted icosahedron]", "Mn4": "13 Mn (12 at 2.45 to 2.83 and 1 at 3.20 Å)"}}, "measured": ["Measured at 298 K: a = 8.913 Å (Gazzara et al., Acta Crystallographica, 1967; COD 9011068). The relaxed volume is 17.1% larger. In the measured cell, the relaxed fractional coordinates put every atom within 0.23 Å of its measured place.", "The measured magnetic order is antiferromagnetic, non-collinear, at low temperature (quoted by Di Marco et al., arXiv:0809.4921, 2008).", "The measured Néel temperature is 95 K (quoted by Di Marco et al., arXiv:0809.4921, 2008).", "The measured Debye temperature is 485 K, from the speeds of sound, on a polycrystal (Rosen, Physical Review, 1968).", "Another published value of the Debye temperature is 410 K, the low-temperature limit (quoted by Chen and Sundman, Acta Materialia, 2001).", "The measured heat capacity is 26.23 J/(K·mol of atoms), at 298.15 K, from critically evaluated measurements (assessed by Desai, Journal of Physical and Chemical Reference Data, 1987).", "The measured standard entropy is 32.22 J/(K·mol of atoms), at 298.15 K, by integrating the heat capacity (assessed by Desai, Journal of Physical and Chemical Reference Data, 1987).", "The measured linear thermal expansion is 22.7 × 10⁻⁶/K, at 293 K (assessed by Corruccini and Gniewek, NBS Monograph 29, 1961).", "The measured resistivity is 144 μΩ cm, at room temperature, by critical evaluation of published data, on polycrystals (assessed by Desai et al., Journal of Physical and Chemical Reference Data, 1984).", "The measured work function is 4.1 ± 0.2 eV, at room temperature, from the photoelectric threshold, on a polycrystalline film (Eastman, Physical Review B, 1970).", "A real order can be non-collinear, or repeat over a longer distance than any of the few arrangements that are calculated.", "Measured: Sommerfeld coefficient 14 mJ/(K²·mol of atoms) (low-temperature calorimetry).", "Measured: Sommerfeld coefficient 13.8 mJ/(K²·mol of atoms) (α).", "Measured: band gap 0 eV (α, a metal, no gap).", "Measured: cohesive energy 2.98 eV per atom.", "Measured: cohesive energy 67.2 kcal/mol (heat of sublimation).", "Measured: density 7.44 g/cm³ (cubic (complex), 295 K).", "Measured: density 7.44 g/cm³ (α, body-centered cubic).", "Measured: density 7.43 g/cm³ (α, 298 K).", "Measured on Mn (β, P4332): formation enthalpy 2 kJ/mol (298 K).", "Measured on Mn (β, P4332): formation enthalpy 2 kJ/mol, or 0.021 eV/atom (298 K).", "Measured: volume 12.20 Å³/atom (diffraction).", "Measured: volume 12.21 Å³/atom (298 K, diffraction)."], "notes_on_the_results": {"notes": ["Its volume ends 17% larger than in the measured structure from which it began, which is beyond the usual error.", "The formation energy is relative to antiferromagnetic δ-Mn (lower in r²SCAN than its usual form).", "Another structure of this formula, in space group Im-3m, lies 119 meV per atom below the crystal. That structure has a formation energy of 0.000 eV per atom and 15.0 Å³ per atom, and is listed with 1 atom in its primitive cell. On its own mesh of k-points, that structure's gap is zero in r²SCAN (a full calculation may find another magnetic order)."]}, "run_times": {"relaxation_and_ground_state": ["r²SCAN single point (29 atoms, 3×3×3 k-mesh, spin-polarised): 82 s on 4 vCPUs (AMD EPYC).", "r²SCAN single point, 15 runs (spin-polarised): from 26 s (29 atoms, 5×5×5 k-mesh, light settings) to 2.4 min (58 atoms, 54 k-points, light settings) on 16 vCPUs, summing to 16 min.", "r²SCAN relaxation, with its SCF unconverged (29 atoms, 5×5×5 k-mesh, spin-polarised, 2 steps): 4.0 min on 16 vCPUs (AMD EPYC).", "r²SCAN relaxation, 5 runs (29 atoms, 5×5×5 k-mesh, spin-polarised): from 90 s (2 steps) to 55 min (11 steps) on 16 vCPUs, summing to 73 min.", "r²SCAN single point with band energies (29 atoms, 6×6×6 k-mesh, bands at 29 k-points, spin-polarised): 97 s on 16 vCPUs (AMD EPYC).", "Together these used 25 vCPU-hours."]}}